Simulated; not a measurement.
{"material": "amorphous Ge₁₈P₇Te₇₅", "nominal_atomic_percent": {"Ge": 18.0, "P": 7.0, "Te": 75.0}, "how_its_cells_were_made": "A learned potential (a NEP) cooled 6 melts of about 100 atoms (starting temperature 1200 K) at 0.7 K/ps, under 0.3 GPa, and another, PET-MAD, annealed them. VASP, in r²SCAN+rVV10 without spin, then relaxed each glass's atoms and volume at 0 K. The melts were cooled under a load, which was chosen to bring six trial glasses near their measured densities. So fast a quench leaves more disorder than a real glass has, and the composition may really crystallise or unmix.", "cell": "Number 1 of 6. One cell's values scatter about the glass's.", "atoms_in_the_cell": {"Ge": 18, "P": 6, "Te": 74}, "structure": {"method": "A learned potential's quench, last relaxed in r²SCAN+rVV10 by our DFT code.", "cubic_cell_side_angstrom": 14.876, "positions_angstrom": {"Ge": [[4.04, 1.95, 11.96], [11.76, 6.64, 4.39], [7.86, 4.84, 9.61], [13.63, 8.82, 1.84], [0.77, 11.76, 6.16], [6.96, 12.53, 7.6], [7.6, 1.04, 12.81], [6.13, 1.09, 8.32], [6.97, 12.77, 4.04], [10.23, 10.94, 12.17], [9.89, 4.21, 1.44], [4.23, 11.59, 4.33], [10.66, 14.68, 4.41], [13.98, 13.16, 2.91], [4.32, 4.67, 9.98], [7.93, 6.94, 3.2], [0.06, 3.83, 13.72], [3.15, 2.47, 0.88]], "P": [[12.01, 12.69, 9.04], [2.57, 3.59, 11.09], [6.24, 4.51, 11.32], [6.27, 2.3, 11.23], [13.4, 11.57, 10.38], [14.3, 10.12, 8.94]], "Te": [[2.22, 5.23, 12.94], [4.15, 9.92, 6.8], [5.49, 12.03, 0.35], [12.19, 5.2, 2.3], [10.31, 0.03, 7.01], [0.51, 13.14, 10.34], [6.82, 8.17, 11.99], [12.77, 5.37, 13.72], [9.74, 2.71, 12.62], [11.06, 1.94, 0.87], [0.69, 14.05, 4.83], [7.64, 7.61, 0.72], [8.85, 5.32, 14.16], [0.35, 3.4, 6.05], [12.04, 4.92, 11.03], [11.83, 9.0, 13.04], [5.23, 14.1, 6.44], [3.52, 0.14, 10.08], [1.87, 10.08, 4.52], [4.67, 8.23, 13.74], [9.25, 7.05, 9.98], [1.97, 1.88, 7.75], [4.42, 4.5, 3.82], [13.27, 10.84, 6.8], [3.86, 1.84, 3.34], [2.95, 0.57, 13.96], [5.42, 9.68, 2.78], [1.94, 5.78, 3.95], [11.61, 12.33, 3.77], [14.33, 3.72, 10.19], [6.99, 4.99, 7.16], [9.41, 2.72, 9.74], [13.96, 0.16, 8.52], [4.42, 3.47, 7.58], [10.61, 13.38, 13.04], [7.77, 14.04, 9.61], [9.59, 7.77, 7.28], [0.64, 3.19, 1.31], [3.93, 7.18, 9.45], [14.51, 1.78, 12.2], [2.32, 11.79, 8.32], [12.94, 8.08, 9.43], [6.72, 1.85, 0.37], [14.63, 5.83, 7.47], [0.71, 9.65, 12.17], [13.08, 12.19, 14.44], [8.3, 2.25, 6.84], [9.24, 14.16, 0.95], [10.12, 11.07, 9.56], [2.45, 6.72, 7.11], [5.96, 7.76, 4.75], [6.19, 10.26, 8.66], [7.66, 10.75, 12.71], [0.17, 11.07, 1.54], [5.39, 13.28, 11.22], [5.05, 3.97, 14.74], [12.46, 2.01, 6.75], [8.75, 11.76, 5.83], [9.96, 8.48, 4.06], [14.0, 8.03, 4.34], [3.44, 9.89, 11.71], [8.3, 4.4, 3.52], [8.26, 0.31, 3.47], [0.18, 7.16, 11.13], [3.82, 13.3, 2.16], [8.07, 11.67, 1.72], [2.55, 7.59, 1.9], [14.01, 14.57, 0.65], [11.87, 14.79, 10.48], [3.15, 12.32, 13.12], [12.06, 1.87, 3.67], [11.13, 5.46, 6.67], [0.3, 7.28, 0.35], [11.14, 8.88, 0.9]]}}, "density": {"method": "The volume that VASP's r²SCAN+rVV10 gave after the learned potential's quench.", "known_error": "It was about 4% under the measured density in 32 chalcogenide glasses and films.", "g_per_cm3": 5.52}, "thermal_conductivity": {"method": "Calculated by the harmonic theory of Allen and Feldman, in r²SCAN+rVV10 without spin, by our plane-wave PAW DFT code. That relaxed the cell's atoms again at its volume, to 0.003 eV/Å, and found its force constants by perturbation theory, at 300 eV and Γ. They were interpolated to 4×4×4 wavevectors. The long-ranged forces of the Born charges are left out in this cell, where the filled and empty levels at that k-point, which may be a defect's, lie within 0.5 eV, and the levels there are smeared by 0.05 eV. A mode's diffusivity sums its couplings to the others by the heat flux, and we gave that sum's delta function a Gaussian's standard deviation of 0.29 meV, which is four spacings of the lower half of the modes. The modes have Bose–Einstein statistics, and the structure is frozen at every temperature. Anharmonicity, the long free paths of sound waves, any electrons' heat and a film's interfaces are left out.", "known_error": "It usually reads low, and it failed its check on changes. For about 35 chalcogenide glasses and films at room temperature, it gave a median of about 0.75 of the measured value, and 0.6 to 1.15 for eight in ten. Most bulk selenides read about 0.7, as did Ge₂Sb₂Te₅, the best-measured film, while one laboratory's films and two Te-rich glasses mostly read high. It followed the changes among bulk Ge–Ga–Se glasses, but among like tellurides it did worse than assuming none. Other temperatures are unchecked, and many such glasses soften or crystallise below 600 K.", "at_300_k_w_per_m_k": 0.133, "along_x_y_and_z_at_300_k_w_per_m_k": [0.137, 0.125, 0.136], "by_temperature_w_per_m_k": {"100 K": 0.126, "150 K": 0.13, "200 K": 0.132, "250 K": 0.132, "300 K": 0.133, "400 K": 0.133, "500 K": 0.133, "600 K": 0.133}}, "run_times": ["r²SCAN+rVV10 relaxation, perturbation theory and Allen–Feldman sums in our DFT code (98 atoms): 671 s on 16 vCPUs (AMD EPYC)."]}